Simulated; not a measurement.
{"material": "A free film of monoclinic (P2₁/c) ZrO2 with (001) faces, 6 layers of cations thick, at its crystal's own lattice, with 3 × (H2O taken up) on each face of the cell", "series": ["A free film of monoclinic (P2₁/c) ZrO2 with (001) faces, 6 layers of cations thick, at its crystal's own lattice, with both faces ended alike. What changes is the ending.", "A free film of a compound in the phase monoclinic (P2₁/c) with (001) faces, 6 layers of cations thick, at its crystal's own lattice, with 3 × (H2O taken up) on each face of the cell. What changes is the compound.", "A free film of monoclinic (P2₁/c) ZrO2 with (001) faces, 6 layers of cations thick, at its crystal's own lattice, with n × (H2O taken up) on each face of the cell. What changes is the number n.", "A free film of ZrO2 with faces that come from the fluorite cube's {100}, 6 layers of cations thick, at its crystal's own lattice, with 3 × (H2O taken up) on each face of the cell. What changes is the phase and its face."], "method": "Plane-wave PAW DFT in VASP 6.6.1, with static nuclei and a 600 eV cutoff, on a neutral periodic film of Zr12O30H12 with 14 Å of vacuum and a dipole correction. It was cut from the crystal's r²SCAN+rVV10 structure (indexed on a cell of 5.130, 5.234 and 5.291 Å at 90.0°, 99.1° and 90.0°), with a face of 5.130 × 5.234 Å at 90.0°. Energies are on a 2×2 k-mesh that is shifted off Γ. Levels are on a 2×2 one with Γ, which can miss a band's edge, and so are HSE06's energies, as differences from r²SCAN+rVV10's. One-shot HSE06 is HSE06's energy and levels on r²SCAN+rVV10's orbitals, without self-consistency. There is no vibrational energy, substrate or electrode. The learned potential PET-MAD, with an electrostatic term of ours, relaxed 745 arrangements of a face on 1 cut of the crystal, with the inside held, and then 48 whole films. It also relaxed 4 starts made from the forms that like films take at another thickness or strain, in a smaller cell or in a like compound. With steps from PET-MAD, r²SCAN+rVV10 relaxed 7 structures, and this is the lowest that keeps the phase. The others ended +0.04, +0.07, +0.10, +0.12, +0.13 and +0.21 eV from it. No larger cell was searched, and no other phase unless this film or a like one fell into it. Every atom was free, with no symmetry. The other functionals' values are single points on that structure and on its crystal's. By our own marks, a film keeps its phase if at most a twentieth of its middle layers' bonds break, as few are new, and as vectors they lie within 0.42 Å of the crystal's on average. A bond that moves by over 1.2 Å counts as broken.", "known_errors": ["r²SCAN+rVV10's adsorption energies of water, with no vibrations, against 10 heats measured on oxides' powders: 39% off on average (our mark is 25%), and 10 are too large in size; the changes between them are 59% off (mark 50%), and 26 of 33 go the right way. This missed our marks.", "r²SCAN+rVV10's adsorption energies of water and ammonia, with no vibrations, against 6 from thermal desorption off single faces of TiO2 and MgO: 24% off on average (our mark is 25%), and 5 are too large in size; the changes between them are 40% off (mark 50%), and 6 of 6 go the right way. This met our marks.", "r²SCAN+rVV10's surface energies with water, against 7 measured on powders: 62% off on average (our mark is 25%), and 0 are too large in size; the changes between them are 92% off (mark 50%), and 13 of 17 go the right way. This missed our marks.", "The crystals' ionisation energies in HSE06, one-shot or self-consistent, against 9 from photoemission on oxides and GaN: 7% off on average (our mark is 10%), and 3 are too large in size; the changes between them are 71% off (mark 50%), and 24 of 27 go the right way. This missed our marks.", "A search with twice the effort, from another seed, found a lower form, by over 0.02 J/m², in 3 of 34 films with an ending or moved ions that keep their phase. The largest gain was 0.09 J/m², or 8% of their mean surface energy.", "The records give the forms so found, but a film with no such start may have missed as much.", "With hydrogen on the faces, the levels depend on which of several nearly tied arrangements is lowest. In 33 of our first 94 watered films with several forms, those within 0.1 eV of each other differed by over 0.5 eV in the vacuum's step, and by up to 1.9 eV, or 30% of an ionisation energy.", "In PBEsol, Quantum ESPRESSO's energies for each area differ from VASP's by 1.1% on average, in 82 of our bare films.", "On average over the 319 of our bare ZrO2 films that had both, one-shot HSE06 differs from self-consistent HSE06 by 0.2% in the energy for each area, +0.05 eV (+0.6%) in the ionisation energy and +0.12 eV (+2.4%) in the gap."], "thickness_at_the_crystal's_density_nm": 1.57, "r²SCAN+rVV10_phase": "Of the 42 bonds that its middle has as cut, it has broken 0, and it has made 0 new. As vectors they lie 0.06 Å from the crystal's. The coordination there is 6.8. So it keeps its phase.", "energies": {"about": "The film's energy over that of its crystal and the gases, for the area of its two faces, so it's their mean. The cell takes up 6 H2O, as free molecules at 0 K.", "surface_energy_J_per_m2": {"r²SCAN+rVV10": -0.535, "r²SCAN": -0.447, "PBEsol": -0.511, "LDA": -1.101, "one-shot HSE06": -0.181, "HSE06": -0.189}, "the_compound's_usual_phase": "monoclinic (P2₁/c)", "the_film's_energy_over_that_phase's_crystal_and_the_gases_meV_per_cation": {"r²SCAN+rVV10": -149.5, "r²SCAN": -124.7, "PBEsol": -142.8, "LDA": -307.5, "one-shot HSE06": -50.6, "HSE06": -52.7}, "coverage": "11.17 × (H2O taken up) per nm²", "energy_of_the_change_from_the_bare_film_eV": {"for": "each (H2O taken up)", "r²SCAN+rVV10": -1.319, "r²SCAN": -1.132, "PBEsol": -1.15, "LDA": -1.642, "one-shot HSE06": -0.926, "HSE06": -0.93, "methods_agree_on_the_sign": "yes"}}, "r²SCAN+rVV10_stress": {"about": "The film's stress beyond its crystal's, as the mean of its two faces. It's positive where a face would shrink, and x is along the cell's first axis.", "surface_stress_N_per_m": {"xx": -1.14, "yy": -4.89, "xy": -1.25}}, "levels_eV": {"the_top's_vacuum_over_the_bottom's": {"r²SCAN+rVV10": 0.0, "r²SCAN": 0.0, "PBEsol": 0.0, "LDA": 0.0, "HSE06": 0.0}, "about_the_edges": "Against the vacuum beside each face. The film's own edges are its last filled and first empty levels, wherever in the film they lie. The crystal's edges are those of the bulk, placed by the mean potential at the middle layers' cations, so they leave out surface states and confinement.", "the_film's_own_edges": {"r²SCAN+rVV10": {"top": {"ionisation_energy": 6.21, "electron_affinity": 1.88}, "bottom": {"ionisation_energy": 6.22, "electron_affinity": 1.88}, "gap": 4.33}, "one-shot HSE06": {"top": {"ionisation_energy": 6.96, "electron_affinity": 1.43}, "bottom": {"ionisation_energy": 6.97, "electron_affinity": 1.44}, "gap": 5.53}, "HSE06": {"top": {"ionisation_energy": 6.93, "electron_affinity": 1.49}, "bottom": {"ionisation_energy": 6.93, "electron_affinity": 1.49}, "gap": 5.44}}, "the_crystal's_edges": {"r²SCAN+rVV10": {"top": {"ionisation_energy": 6.11, "electron_affinity": 1.97}, "bottom": {"ionisation_energy": 6.11, "electron_affinity": 1.97}, "gap": 4.14}, "one-shot HSE06": {"top": {"ionisation_energy": 6.84, "electron_affinity": 1.53}, "bottom": {"ionisation_energy": 6.84, "electron_affinity": 1.53}, "gap": 5.31}, "HSE06": {"top": {"ionisation_energy": 6.81, "electron_affinity": 1.58}, "bottom": {"ionisation_energy": 6.81, "electron_affinity": 1.59}, "gap": 5.22}}, "change_in_the_crystal's_ionisation_energy_from_the_bare_film_as_the_faces'_mean": {"r²SCAN+rVV10": -1.51, "one-shot HSE06": -1.51, "HSE06": -1.52, "methods_agree_on_the_sign": "yes"}}, "r²SCAN+rVV10_structure": {"about": "Coordinations are Hoppe's effective ones, with their weighted bond lengths. An anion's charge is Bader's, with its hydrogens'. A face's anions are those down to 1.2 Å under its outer layer of cations.", "space_group_within_0.05_A": "P-1", "its_cut_leaves_two_like_faces": true, "the_crystal": {"coordination": 6.7, "bond_A": 2.143, "bader_charge_e": 2.67, "anions": ["4 O on 3 cations at 2.10 Å, -1.31 e", "4 O on 4 cations at 2.21 Å, -1.36 e"]}, "layers_of_cations_from_the_top": {"coordination": [7.1, 6.7, 6.8, 6.8, 6.7, 7.1], "bond_A": [2.155, 2.145, 2.145, 2.144, 2.145, 2.155], "bader_charge_e": [2.7, 2.68, 2.67, 2.67, 2.68, 2.7]}, "spacings_between_them_A": [2.572, 2.584, 2.597, 2.584, 2.572], "their_changes_from_the_crystal's_percent": [-1.5, -1.1, -0.6, -1.1, -1.5], "each_face's_anions_and_any_foreign_ones_inside": {"top": ["1 O on 3 cations at 2.09 Å, -1.30 e", "1 OH on 1 cation at 2.16 Å, -0.70 e", "3 OH on 2 cations at 2.16 Å, -0.68 e", "1 OH2 on 1 cation at 2.44 Å, -0.03 e"], "bottom": ["1 O on 3 cations at 2.09 Å, -1.30 e", "1 OH on 1 cation at 2.16 Å, -0.70 e", "3 OH on 2 cations at 2.16 Å, -0.68 e", "1 OH2 on 1 cation at 2.44 Å, -0.03 e"]}, "cell_A": [[5.13, 0.0, 0.0], [0.0, 5.234, 0.0], [0.0, 0.0, 32.2]], "fractional_positions": {"H": "0.8554 0.0155 0.7825; 0.9192 0.6229 0.7685; 0.3952 0.2518 0.7669; 0.3653 0.7421 0.7647; 0.8040 0.3698 0.7555; 0.1055 0.9973 0.7206; 0.0912 0.0078 0.2793; 0.3929 0.6344 0.2445; 0.8312 0.2624 0.2352; 0.8010 0.7527 0.2331; 0.2773 0.3815 0.2314; 0.3413 0.9886 0.2175", "O": "0.7688 0.8822 0.7673; 0.9751 0.4393 0.7630; 0.4696 0.2851 0.7400; 0.3145 0.7762 0.7364; 0.0148 0.1052 0.7000; 0.8377 0.6346 0.6882; 0.5036 0.2408 0.6630; 0.3966 0.7575 0.6590; 0.0632 0.3718 0.6312; 0.9111 0.8633 0.6090; 0.5709 0.2621 0.5828; 0.4714 0.7446 0.5780; 0.1273 0.1496 0.5528; 0.9927 0.6508 0.5279; 0.6486 0.2449 0.5026; 0.5494 0.7630 0.4973; 0.2054 0.3570 0.4720; 0.0706 0.8582 0.4471; 0.7264 0.2628 0.4219; 0.6269 0.7451 0.4171; 0.2869 0.1431 0.3909; 0.1340 0.6344 0.3688; 0.8004 0.2484 0.3409; 0.6937 0.7649 0.3370; 0.3593 0.3710 0.3117; 0.1819 0.9001 0.2999; 0.8821 0.2289 0.2635; 0.7270 0.7198 0.2600; 0.2217 0.5653 0.2369; 0.4276 0.1223 0.2327", "Zr": "0.6323 0.9584 0.7051; 0.1919 0.4674 0.6958; 0.7050 0.5391 0.6262; 0.2617 0.0450 0.6148; 0.7766 0.9648 0.5467; 0.3419 0.4639 0.5339; 0.8562 0.5441 0.4660; 0.4215 0.0432 0.4533; 0.9362 0.9616 0.3851; 0.4925 0.4676 0.3737; 0.0049 0.5378 0.3042; 0.5644 0.0468 0.2949"}}, "run_times": ["a crystal's r²SCAN+rVV10 relaxation in VASP, with steps from PET-MAD (12 atoms): 274 s on 16 vCPUs (AMD EPYC).", "a search of the faces with the learned potential PET-MAD, 5 runs (36 to 54 atoms): 185 to 486 s each on 16 vCPUs (AMD EPYC).", "a film's r²SCAN+rVV10 relaxation in VASP, with steps from PET-MAD, 8 runs (36 to 54 atoms): 556 to 1,612 s each on 16 vCPUs (AMD EPYC, Intel Xeon).", "relaxations with the learned potential PET-MAD, 4 runs (36 to 54 atoms): 32 to 54 s each on 8 vCPUs (AMD EPYC, Intel Xeon).", "a film's single points in VASP, in r²SCAN+rVV10, r²SCAN, PBEsol and the LDA, with Bader's charges by critic2, 2 runs (36 to 54 atoms): 471 to 778 s each on 16 vCPUs (AMD EPYC).", "a film's one-shot HSE06 single point in VASP, after one in r²SCAN+rVV10, 2 runs (36 to 54 atoms): 351 to 510 s each on 16 vCPUs (AMD EPYC).", "a film's HSE06 single point in VASP, after one in r²SCAN+rVV10, 2 runs (36 to 54 atoms): 2,932 to 4,603 s each on 32 vCPUs (AMD EPYC, Intel Xeon).", "a crystal's single points in VASP, in r²SCAN+rVV10, r²SCAN, PBEsol and the LDA, with Bader's charges by critic2 (12 atoms): 157 s on 8 vCPUs (Intel Xeon).", "a crystal's one-shot HSE06 single point in VASP, after one in r²SCAN+rVV10, 2 runs (12 atoms): 108 to 197 s each on 8 vCPUs (AMD EPYC, Intel Xeon).", "a crystal's HSE06 single point in VASP, after one in r²SCAN+rVV10 (12 atoms): 645 s on 16 vCPUs (Intel Xeon).", "a crystal's single points in VASP, in r²SCAN+rVV10, r²SCAN, PBEsol and the LDA, with Bader's charges by critic2 (12 atoms): 179 s on 16 vCPUs (AMD EPYC).", "a crystal's HSE06 single point in VASP, after one in r²SCAN+rVV10 (12 atoms): 1,148 s on 32 vCPUs (AMD EPYC).", "a molecule's r²SCAN+rVV10 relaxation in VASP, and its single points in the other functionals (3 atoms): 457 s on 16 vCPUs (AMD EPYC)."]}